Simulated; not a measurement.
{"formula": "Rb2KLaCl6", "space_group": "P2_1/c", "property": "relaxed structure and formation energy", "method": {"name": "r²SCAN+rVV10", "program": "dft"}, "notes": ["A learned potential took the relaxation's first steps, and DFT finished it. No distortion of lower symmetry was looked for, except any that an order of spins or orbitals brings, so the crystal may be unstable against one.", "The hull is built from a list of measured and predicted phases of these elements, in the same method. Most of those were relaxed by a learned potential and then loosely by DFT, which in a few left the potential's cell as it was.", "A label such as Cl1 counts that element's sites, in the structure's order.", "The formation energy is relative to bcc Rb, bcc K, double hcp La and Cl₂ molecules.", "The gap of a halide in r²SCAN+rVV10 is typically 25 to 35% too narrow, by our tests."], "structure": {"cell": {"a": 7.554, "b": 8.161, "c": 13.017, "beta": 123.31}, "sites": [["Rb", "4e", 0.2147, 0.0786, 0.7457], ["K", "2a", 0, 0, 0], ["La", "2d", 0.5, 0, 0.5], ["Cl", "4e", 0.1465, 0.1813, 0.4466], ["Cl", "4e", 0.2587, 0.7133, 0.4332], ["Cl", "4e", 0.3834, 0.0483, 0.2594]], "relaxed_in": "r²SCAN+rVV10", "before_relaxation": {"source": "a calculated one from the Alexandria database", "space_group": "P2_1/c", "cell": {"a": 7.847, "b": 8.232, "c": 13.531, "beta": 124.24}, "sites": [["Rb", "4e", 0.219, 0.067, 0.7442], ["K", "2a", 0, 0, 0], ["La", "2d", 0.5, 0, 0.5], ["Cl", "4e", 0.1612, 0.1877, 0.4456], ["Cl", "4e", 0.2503, 0.7218, 0.4312], ["Cl", "4e", 0.3843, 0.0489, 0.2654]]}}, "values": {"formation_energy_eV_per_atom": -2.515, "energy_above_hull_meV_per_atom": 45, "cohesive_energy_eV_per_atom": 3.98, "band_gap_eV": 5.43, "gap_is_direct": true, "least_direct_gap_eV": 5.43, "density_g_per_cm3": 2.78, "volume_Å3_per_atom": 33.53, "magnetic_order": "none", "dimensions_of_bonding": 3, "is_polar": false, "nearest_neighbours_Å": {"La–Cl": 2.78, "K–Cl": 3.03, "Rb–Cl": 3.24}, "neighbours": {"Rb": "8 Cl at 3.24 to 4.03 Å [1 more Cl at 4.60 Å]", "K": "6 Cl (2 at 3.03, 2 at 3.05 and 2 at 3.08 Å) [KCl₆ octahedron, angles 84 to 96°]", "La": "6 Cl (2 at 2.78 and 4 at 2.79 Å) [LaCl₆ octahedron]", "Cl1": "1 La at 2.79 Å, 1 K at 3.05 Å and 3 Rb (1 at 3.27, 1 at 3.52 and 1 at 3.73 Å)", "Cl2": "1 La at 2.79 Å, 1 K at 3.08 Å and 3 Rb (1 at 3.29, 1 at 3.46 and 1 at 4.03 Å)", "Cl3": "1 La at 2.78 Å, 1 K at 3.03 Å and 2 Rb at 3.24 and 3.27 Å"}, "lowest_mixture_of_other_formulas": [{"formula": "Rb2LaCl5", "space_group": "Pnma", "share_of_atoms": 0.8, "formation_energy_eV_per_atom": -2.628, "structure_is_from": "the Materials Project"}, {"formula": "KCl", "space_group": "Fm-3m", "share_of_atoms": 0.2, "formation_energy_eV_per_atom": -2.288, "structure_is_from": "the Materials Project"}], "energy_above_that_mixture_meV_per_atom": 45}, "notes_on_the_results": {"notes": ["Another structure of this formula, one from the Materials Project in space group Fm-3m, lies 75 meV per atom above the crystal.", "No moments survive from a start with parallel spins.", "The band gap is direct, at the zone-boundary point k = (0.5, 0, 0). Here k is in the reciprocal axes of the conventional cell."], "on_the_method": {"known_error": "On compounds with a large volume per atom in our tests, it missed measured formation enthalpies by 0.06 eV per atom and volumes by 1.7% on average. Its competing phases and elements may have used any of our builds. Put on one zero, their energies agreed within 0.13 meV per atom in nine of ten, but about one magnetic run in fifty ended in another state."}}, "run_times": {"relaxation_and_ground_state": ["The learned potential PET-MAD, first guess at the structure, which DFT may not use (20 atoms): 11 s on 4 vCPUs (Intel Xeon).", "r²SCAN+rVV10 single point, 2 runs (20 atoms): 10 s (18 k-points, spin-polarised) and 12 s (60 k-points) on 16 vCPUs (Intel Xeon).", "r²SCAN+rVV10 relaxation (20 atoms, 18 k-points, 5 steps): 12 s on 16 vCPUs (Intel Xeon).", "r²SCAN+rVV10 single point with band energies, 2 runs (20 atoms, 18 k-points): 17 s (bands at 42 k-points) and 43 s (bands at 70 k-points) on 16 vCPUs (Intel Xeon).", "Together these used 26 vCPU-minutes."]}}